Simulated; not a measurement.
{"formula": "GeI2", "space_group": "P-3m1", "property": "surface energy and band edges", "of": {"face": "(0 0 0 1)", "termination": "I, with Ge at 1.75 Å beneath it as cut"}, "method": {"name": "r²SCAN+rVV10 on a slab, with HSE06 for the band edges that are marked so", "program": "dft", "known_error": "In our tests on ten faces, ionisation energies were on average 0.4 eV off in HSE06 and 0.8 in r²SCAN, and up to 1.1 and 1.7 too low (MgO), and seven faces' affinities 0.3 and 0.4 eV off on average, and up to 0.9 and 1.2; the surface energy is untested."}, "notes": ["Layers, chains or molecules can stay where the learned potential left them, with forces under the limit, so the outer atoms' moves are unsure.", "The cut breaks no bond between nearest neighbours.", "The slab is bare and stoichiometric. A learned potential (PET-OMat) chose its cut and starting positions, from which r²SCAN+rVV10 relaxed it, with its middle held. A reconstruction may have been missed.", "The remaining notes are on the crystal's structure and ground state.", "The gap of a halide in r²SCAN+rVV10 is typically 25 to 35% too narrow, by our tests.", "With spin–orbit coupling a gap in r²SCAN+rVV10 is usually too narrow, so it needn't be nearer the real one than the gap without."], "structure": {"cell": {"a": 4.223, "c": 6.895}, "sites": [["Ge", "1a", 0, 0, 0], ["I", "2d", "1/3", "2/3", 0.2534]], "relaxed_in": "r²SCAN+rVV10", "starting_structure": "a calculated one from the Materials Cloud three-dimensional crystals database, as copied in the data set Massive Atomic Diversity", "slab": {"atoms": 9, "thickness_A": 20.7, "surface_cell": {"a": 4.22, "b": 4.22, "gamma": 120.0}}}, "values": {"surface_energy_J_per_m2": 0.12, "cleavage_energy_meV_per_A2": 14.5, "ionisation_energy_eV": 5.89, "electron_affinity_eV": 3.71, "ionisation_energy_hse06_eV": 6.16, "electron_affinity_hse06_eV": 3.58, "gap_at_face_eV": 2.19, "tensile_surface_stress_averaged_over_directions_N_per_m": 0.0, "outer_atoms_move_out_from_slab_middle_A": {"I": 0.0}}, "ground_state": {"method": "r²SCAN+rVV10", "program": "dft", "energy_above_hull_meV_per_atom": 0, "magnetic_order": "none"}, "notes_on_the_results": {"notes": ["The values leave out spin–orbit coupling, which takes the crystal's gap from 2.19 to 2.05 eV, and can move both band edges."]}, "run_times": {"this_property": ["The learned potential PET-OMat, first guess at the structure, which DFT may not use (3 atoms): 8 s on 4 vCPUs (Intel Xeon).", "The learned potential PET-OMat, screening and relaxations of candidate slabs, 3 runs (at most 128 atoms): from 26 s (1 face) to 71 s (12 faces) on 16 vCPUs (AMD EPYC), summing to 2.0 min.", "r²SCAN+rVV10 relaxation in a fixed cell, 2 runs (16 k-points, cell with vacuum, 2 steps): 5 s (6 atoms) and 12 s (9 atoms) on 4 vCPUs.", "r²SCAN+rVV10 relaxation in a fixed cell, 4 runs (cell with vacuum): from 11 s (15 atoms, 12 k-points, 4 steps) to 29 s (21 atoms, 12 k-points, 7 steps) on 16 vCPUs (Intel Xeon), summing to 87 s.", "r²SCAN+rVV10 single point, 9 runs: from 3 s (3 atoms, 100 k-points) to 22 s (15 atoms, 6 k-points, cell with vacuum) on 4 vCPUs, summing to 1.7 min.", "r²SCAN+rVV10 single point, 3 runs (15 k-points, cell with vacuum): from 11 s to 18 s (both of those: 21 atoms) on 16 vCPUs (Intel Xeon), summing to 41 s.", "r²SCAN+rVV10 single point with band energies, 3 runs: from 6 s (3 atoms, 75 k-points, bands at 1 k-point) to 20 s (9 atoms, 25 k-points, bands at 16 k-points, cell with vacuum) on 4 vCPUs (Intel Xeon), summing to 33 s.", "r²SCAN+rVV10 single point with band energies, 2 runs (21 atoms, 15 k-points, cell with vacuum): 28 s (bands at 26 k-points) and 46 s (bands at 35 k-points) on 16 vCPUs (Intel Xeon).", "HSE06 single point with band energies (3 atoms, 144 k-points, bands at 3 k-points): 14 s on 16 vCPUs (AMD EPYC).", "HSE06 single point, 3 runs (cell with vacuum): from 7 s (6 atoms, 9 k-points) to 31 s (15 atoms, 6 k-points) on 16 vCPUs (Intel Xeon), summing to 59 s.", "Together these used 1.9 vCPU-hours.", "These runs were for 3 cuts of its faces together."]}}